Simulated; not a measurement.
{"step": "SiF3N(CH3)2* → SiF2N(CH3)2* + F*", "face": "CoSi(100)", "about": "Part of a network of reactions for the thermal atomic layer deposition of CoSi on itself. The slab was cut from the crystal at rev-vdW-DF2's lattice (a = 4.419 Å), and is 7.5 Å thick, with its lowest 50% of atoms held and Co and Si outermost. In rev-vdW-DF2 it had the lowest surface energy, by only 1 to 3%, of 29 endings of 6 low-index faces that aren't polar, each in its smallest cell, at chemical potentials midway between those of the film's equilibria with its two neighbouring solids. In rev-vdW-DF2's tests of this slab with Cl, CO and an adatom, a finer k-mesh than the energies' moved an energy of adsorption by up to 0.008 eV (0.5%), a wider cell (where the site was the same) by 0.005 eV (0.3%), and more held layers by 0.01 eV (0.7%), where the percentages are of those energies' mean size. The clean slab has no moment in rev-vdW-DF2, but r²SCAN+rVV10 has a magnetic state that is 20 meV an atom lower, which isn't used.", "method": "Plane-wave PAW DFT in our DFT code. rev-vdW-DF2 made the structures and vibrations, from starts that learned potentials proposed, and r²SCAN+rVV10, optB88-vdW and RPBE are single points on those structures. optB88-vdW is close kin to rev-vdW-DF2, so their agreement shows little, and RPBE has no dispersion, so it binds large fragments too weakly. A star marks what is adsorbed. Each fragment is alone in its cell on a clean face, where a film that grows is crowded and rough. Energies are electronic, with no zero-point energy unless they say so. The slab is Co48Si48, with its lowest 48 atoms held, in a cell of 1.17 nm² by 25 Å, with a dipole correction. Its k-mesh is 2×2 shifted for structures and 3×3 for energies, which are extrapolated from a Gaussian smearing of 0.2 eV. Each energy had a search for lower electronic states. rev-vdW-DF2's also tested for a magnet, and the other methods have spin only where it found one. Wavenumbers are with the slab held still, so by the reduced mass the stretch of a bond to one of its atoms is too low, by up to about half where that atom is much the lighter. Reactants and products are each at their lowest found, and apart, from runs that aren't among those timed here. For a metal complex that any cycle doses, a whole silane, H2, O2, O3 and N2O, that is only among the forms in which it lands from the gas. Free molecules and solids were relaxed in rev-vdW-DF2 too, in cells and meshes of their own, and each method has one cutoff for them and the slab. Atoms count as bonded within 1.22 times the sum of their covalent radii plus 0.1 Å, and hollows of different stacking aren't told apart.", "search": "The learned potential PET-MAD began 18 scans and 40 guesses with the bonds half made, and refined the lowest, which it also tried at 24 other places. Another learned potential climbed from 32 copies of the lowest tops. DFT tried 1 of the lowest paths, and a lower one may exist. Moves between sites and conformers are taken to be faster than the step. One calculator jumped between all these structures, which is the likely cause of any warning on its trajectory's energy.", "known_errors": ["Against 15 barriers of small molecules on Ru, Rh, Ir and NiAl, derived from measurements (three are those of functionals that match molecular beams, one of them RPBE), the mean absolute error was 0.41 eV (46% of the mean size) in rev-vdW-DF2, 0.50 (55%) in r²SCAN+rVV10, 0.35 (39%) in optB88-vdW and 0.16 (18%) in RPBE. On average rev-vdW-DF2 put the 7 from the gas 0.56 eV (77%) too low, the 5 splittings on the surface 0.29 eV (31%) too low and the 3 recombinations 0.28 eV (22%) too high. In rev-vdW-DF2, 29 differences between them of over 0.2 eV (0.87 on average) were 58% off, and 86% had the right sign. So rev-vdW-DF2 missed our pass mark (0.2 eV and 25%, with differences under 50% off and 85% right in sign). RPBE met it. Trends between faces are barely tested. No measured case had a halogen, a precursor or a large ligand, or was on Mo or a silicide.", "A random 162 steps were searched again on PET-MAD alone, about three times as hard and from another seed. In rev-vdW-DF2 its top was over 0.1 eV lower (about 14% of a typical barrier) in 24, and that much higher in 11. Only 10 of the lower ones were converged saddles that lead to the products, and those were at most 0.5 eV lower.", "As a test of the program alone, VASP made r²SCAN+rVV10 single points on the same structures for 1099 steps of smaller fragments without spin. Its barriers differed from our DFT code's by a mean 0.004 eV (0.6% of their mean size), and by at most 0.03."], "outcome": "The top is a saddle that was converged on DFT's forces, with a negative curvature along its mode. DFT relaxations from its two sides gave the structures before and after it. Those could stop at 0.05 eV/Å, so either may be a shelf and no true minimum.", "top_above_the_reactants_eV": {"rev-vdW-DF2": 0.71, "r²SCAN+rVV10": 0.77, "optB88-vdW": 0.76, "RPBE": 0.89, "range": "0.18 eV, 23% of their mean size (0.06 eV without RPBE)"}, "top_above_the_free_molecule_eV": {"rev-vdW-DF2": -0.2, "r²SCAN+rVV10": -0.32, "optB88-vdW": -0.23, "RPBE": 1.13, "range": "1.45 eV, 309% of their mean size (0.12 eV without RPBE)", "signs": "differ, but only by RPBE's"}, "reaction_energy_eV": {"rev-vdW-DF2": -0.72, "r²SCAN+rVV10": -0.73, "optB88-vdW": -0.68, "RPBE": -0.66, "range": "0.07 eV, 10% of their mean size (0.05 eV without RPBE)", "signs": "agree"}, "rates": {"about": "By transition-state theory, at kT/h over the highest in free energy of the top and the two sides, with no tunnelling, diffusion or count of equivalent paths. Where two fragments meet, a constant is per site, and is to be multiplied by both coverages. The adsorbate's atoms vibrate harmonically on a rigid slab, with imaginary modes and those under 50 cm⁻¹ raised to that, which understates the entropy of what is loosely bound.", "°C": [200, 300, 400], "forward": {"rev-vdW-DF2_zero_point_change_to_the_top_eV": -0.03, "rev-vdW-DF2_prefactor_over_the_top_at_300_°C_per_s": "5.9e+11", "log10_rate_constant_per_s": {"rev-vdW-DF2": [4.5, 5.8, 6.7], "r²SCAN+rVV10": [3.9, 5.3, 6.2], "optB88-vdW": [3.9, 5.3, 6.3], "RPBE": [2.6, 4.2, 5.3], "range": [1.9, 1.6, 1.4], "range_without_RPBE": [0.6, 0.5, 0.5]}}, "backward": {"rev-vdW-DF2_zero_point_change_to_the_top_eV": 0.02, "rev-vdW-DF2_prefactor_over_the_top_at_300_°C_per_s": "1.1e+12", "log10_rate_constant_per_s": {"rev-vdW-DF2": [-3.4, -0.7, 1.2], "r²SCAN+rVV10": [-4.1, -1.3, 0.6], "optB88-vdW": [-3.5, -0.8, 1.1], "RPBE": [-4.7, -1.8, 0.3], "range": [1.3, 1.1, 0.9], "range_without_RPBE": [0.7, 0.6, 0.6]}}, "from_the_gas": {"about": "Of an ideal gas that is trapped at every collision, and then either leaves or takes this step, on 15 sites a nm².", "collisions_per_site_and_s_at_10_Pa": [7100.0, 6500.0, 6000.0], "log10_chance_per_collision": {"rev-vdW-DF2": [-4.6, -4.8, -5.0], "r²SCAN+rVV10": [-3.3, -3.7, -4.0], "optB88-vdW": [-4.3, -4.5, -4.7], "RPBE": [-18.7, -16.5, -14.9], "range": [15.4, 12.8, 10.9], "range_without_RPBE": [1.3, 1.1, 1.0]}}}, "in_rev-vdW-DF2": {"apart": {"SiF3N(CH3)2*": "N to 1 Co", "SiF2N(CH3)2*": "N to 1 Si; Si to 1 Co and 1 Si", "F*": "F to 1 Si"}, "along_the_path": {"before": {"eV_against_the_top_on_the_structures_mesh": -0.67, "parting_Si10–F11_Å": 1.58, "bonded": "N to 1 Co"}, "top": {"eV_against_the_top_on_the_structures_mesh": 0.0, "parting_Si10–F11_Å": 1.72, "bonded": "N to 1 Co; Si to 1 Co; F to 1 Si"}, "after": {"eV_against_the_top_on_the_structures_mesh": -0.29, "parting_Si10–F11_Å": 2.78, "bonded": "N to 1 Co; Si to 1 Co; F to 1 Si"}}, "at_the_top": {"bonds_to_the_slab_Å": {"N5–Co(s)": [2.06], "Si10–Co(s)": [2.37], "F11–Si(s)": [2.24]}, "own_bonds_Å": {"C1–N5": 1.48, "N5–C6": 1.47, "N5–Si10": 1.84, "Si10–F11": 1.72, "Si10–F12": 1.62, "Si10–F13": 1.62}, "bader_charge_e": -0.32, "bader_charges_e": {"C1": 0.31, "N5": -1.29, "C6": 0.32, "Si10": 2.81, "F11": -0.87, "F12": -0.85, "F13": -0.85}, "work_function_eV": {"clean": 4.79, "with_it": 4.85}, "d_band_centre_of_the_bonded_atoms_when_clean_eV": -1.05, "largest_move_of_a_slab_atom_Å": 0.33, "wavenumbers_cm-1": "34i 52 53 87 114 187 208 220 233 274 288 299 342 347 359 440 465 519 612 755 861 906 1014 1075 1116 1130 1211 1389 1412 1417 1427 1434 1446 2882 2895 2952 2955 3041 3053", "structure_Å": "C1 0.00 0.00 2.79; H2 0.10 0.00 3.89; H3 -1.07 -0.09 2.54; H4 0.38 0.95 2.39; N5 0.74 -1.15 2.23; C6 0.13 -2.39 2.72; H7 0.06 -2.36 3.82; H8 -0.89 -2.51 2.30; H9 0.72 -3.27 2.43; Si10 2.58 -1.01 2.20; F11 4.25 -0.90 1.80; F12 2.65 0.39 3.02; F13 2.86 -2.28 3.16; Co(s) 1.27 -1.15 0.24; Si(s) 5.29 -0.09 -0.01"}}, "notes": ["SiF3N(CH3)2* is taken as it lands from the gas, with no full bond from its Si to the slab. A form with one may be much lower, and may be the one in which it lands on another face.", "In RPBE the reactant lies above the free molecule at this structure, so that method's rates here mean little."], "run_times": ["a search for a fragment's poses with the learned potential PET-MAD (109 atoms): 1,123 s on 16 vCPUs (AMD EPYC).", "a search for a step's saddles with the learned potential PET-MAD (109 atoms): 1,599 s on 16 vCPUs (AMD EPYC).", "rev-vdW-DF2 search for a saddle and its ends in our DFT code, with the learned potential PET-MAD choosing the steps (109 atoms): 666 s on 16 vCPUs (AMD EPYC).", "rev-vdW-DF2 relaxation of a slab in our DFT code (96 atoms): 26 s on 16 vCPUs (AMD EPYC).", "rev-vdW-DF2 single point on a slab in our DFT code, with a search for lower electronic states, 3 runs (96 to 109 atoms): 18 to 661 s each on 16 vCPUs (AMD EPYC, Intel Xeon).", "r²SCAN+rVV10 single point on a slab in our DFT code, with a search for lower electronic states, 2 runs (96 to 109 atoms): 173 to 491 s each on 16 vCPUs (AMD EPYC, Intel Xeon).", "optB88-vdW single point on a slab in our DFT code, with a search for lower electronic states, 2 runs (96 to 109 atoms): 42 to 52 s each on 16 vCPUs (AMD EPYC).", "RPBE single point on a slab in our DFT code, with a search for lower electronic states, 2 runs (96 to 109 atoms): 36 to 72 s each on 16 vCPUs (AMD EPYC).", "searches for saddles and their ends with a learned potential, and not DFT (109 atoms): 36 s on one shared H100.", "rev-vdW-DF2 force constants of an adsorbate by finite differences in our DFT code, 3 runs (109 atoms): 374 to 1,324 s each on 16 vCPUs (AMD EPYC, Intel Xeon)."]}